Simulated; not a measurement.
{"material": "AgMg(110) on ZrN(001) (rock salt structure)", "family": "metal films on conducting carbides and nitrides", "design": {"metal": "AgMg(110)", "substrate": "ZrN(001)"}, "interface": "AgMg(110) on ZrN(001) (rock salt structure)", "metal_structure": "caesium chloride", "model": "A clean film on a clean face, at 0 K. It is strained to a common cell with at least six of its atoms to a layer, and never to a smaller one or a multiple of that, even where the two lattices match, so it usually meets the face at many different sites. The work of adhesion is the work to part them, or twice the metal's surface energy if that is less. The contact angle follows from it by the Young–Dupré equation.", "method": "r²SCAN+rVV10 with PAW at 450 eV, in the DFT code. The learned potential PET-MAD searched for the face's reconstruction and the film's placing, and DFT relaxed the lowest that it found, with the ceramic's lower half held and the film's outer layers rigid. There is no dipole correction. Each material's crystal and surface energy, and an insulator's band edges, were calculated once beforehand, and aren't among this design's timed runs.", "check_against_measurements": {"summary": "The work of adhesion was compared with published wetting, mostly read at second hand (Samsonov 1980, Xiao 1996, Nicholas 1998, Frage 2002, and others). Nearly all is of liquid drops, whose works were divided by 0.78, the median ratio of the liquids' measured tensions to the calculated surface energies. Only six pairs on these crystals were scored, too few for a verdict. Changes between Ag, Cu, Co and Ni on TiN were 0.89 J/m² off, against 1.68 for predicting none. The one change of substrate was 2.7 J/m² off, against a single doubtful angle for Co on ZrN, so the least change is supported only for a change of metal. On TiN and TiC, Ag, Cu, Co and Sn came out 0.5 to 1.2 J/m² too high. Pairs that reacted in the laboratory or were disputed were left out, though some are allowed here, such as Co on TiC. The angle was not scored, and the height is unchecked. Those six are all on the rock salt structure. Two that were found later, Cu on Mo₂C and Ag on Ti₂SnC, were missed by 0.1 and 0.2 J/m². The second was calculated to wet fully, so its value is just twice silver's surface energy. The other structures are unchecked, as are films of Sb, Bi and compounds.", "properties": {"work of adhesion": {"bar": "missed, with an error in a change of 1.30 J/m² where at most 0.45 was allowed, on 4 independent changes where 8 were needed", "least_change_taken_as_resolved": "1.5 J/m²"}}}, "warnings": ["The film is perfectly ordered, and none of its elements is let gather at a face. Its contact angle is only formal."], "work_of_adhesion_J_per_m2": 1.59, "work_to_part_J_per_m2": 1.59, "work_to_part_before_sides_relax_J_per_m2": 2.11, "work_to_part_by_PET_MAD_J_per_m2": 1.12, "given_back_as_sides_relax_J_per_m2": {"film": 0.2, "ceramic": 0.32}, "contact_angle_degrees": 63, "metal_surface_energy_J_per_m2": 1.09, "ceramic_surface_energy_mean_of_both_faces_J_per_m2": 1.92, "first_layer_above_highest_ceramic_atom_angstrom": 2.69, "first_layer_to_nearest_ceramic_atom": {"Ag–Zr": {"least_angstrom": 2.96, "mean_angstrom": 3.09, "film_atoms": 7, "film_atoms_near_the_least": 6, "near_means_within_angstrom": 0.35}, "Ag–N": {"least_angstrom": 2.64, "mean_angstrom": 3.11, "film_atoms": 7, "film_atoms_near_the_least": 3, "near_means_within_angstrom": 0.35}, "Mg–Zr": {"least_angstrom": 3.14, "mean_angstrom": 3.17, "film_atoms": 7, "film_atoms_near_the_least": 7, "near_means_within_angstrom": 0.35}, "Mg–N": {"least_angstrom": 2.43, "mean_angstrom": 3.06, "film_atoms": 7, "film_atoms_near_the_least": 3, "near_means_within_angstrom": 0.35}}, "in_the_top_angstrom_of_a_cell_of_the_bare_face": "1 N and 1 Zr", "area_angstrom2": 104.8, "film_principal_strains": [-0.0055, -0.0155], "angle_as_laid_between_film_shortest_in_plane_bond_and_face_shortest_repeat_degrees": 9.5, "k_mesh": [6, 1, 1], "crystals": ["AgMg is indexed in Pm-3m, with a = 3.288 Å, as DFT relaxed it. It started from the Crystallography Open Database's entry 1509456, which PET-MAD relaxed first."], "structure_relaxed_by_PET_MAD": {"cell_angstrom": [[3.237, 3.237, 0.0], [-16.183, 16.183, 0.0], [0.0, 0.0, 27.817]], "elements": ["Zr", "Zr", "Zr", "Zr", "Zr", "Zr", "Zr", "Zr", "Zr", "Zr", "N", "N", "N", "N", "N", "N", "N", "N", "N", "N", "Zr", "Zr", "Zr", "Zr", "Zr", "Zr", "Zr", "Zr", "Zr", "Zr", "N", "N", "N", "N", "N", "N", "N", "N", "N", "N", "Zr", "Zr", "Zr", "Zr", "Zr", "Zr", "Zr", "Zr", "Zr", "Zr", "N", "N", "N", "N", "N", "N", "N", "N", "N", "N", "Zr", "Zr", "Zr", "Zr", "Zr", "Zr", "Zr", "Zr", "Zr", "Zr", "N", "N", "N", "N", "N", "N", "N", "N", "N", "N", "Mg", "Mg", "Mg", "Mg", "Mg", "Mg", "Mg", "Ag", "Ag", "Ag", "Ag", "Ag", "Ag", "Ag", "Mg", "Mg", "Mg", "Mg", "Mg", "Mg", "Mg", "Ag", "Ag", "Ag", "Ag", "Ag", "Ag", "Ag", "Mg", "Mg", "Mg", "Mg", "Mg", "Mg", "Mg", "Ag", "Ag", "Ag", "Ag", "Ag", "Ag", "Ag", "Mg", "Mg", "Mg", "Mg", "Mg", "Mg", "Mg", "Ag", "Ag", "Ag", "Ag", "Ag", "Ag", "Ag"], "positions_angstrom": [[-11.328, 14.564, 5.649], [-11.328, 17.801, 5.649], [-8.092, 11.328, 5.649], [-8.092, 14.564, 5.649], [-4.855, 8.091, 5.649], [-4.855, 11.328, 5.649], [-1.618, 4.854, 5.649], [-1.618, 8.091, 5.649], [1.618, 1.618, 5.649], [1.618, 4.854, 5.649], [-12.946, 16.182, 5.5], [-12.946, 19.419, 5.5], [-9.709, 12.946, 5.5], [-9.709, 16.182, 5.5], [-6.473, 9.709, 5.5], [-6.473, 12.946, 5.5], [-3.236, 6.472, 5.5], [-3.236, 9.709, 5.5], [0.0, 3.236, 5.5], [0.0, 6.472, 5.5], [-12.946, 12.946, 7.828], [-12.946, 16.183, 7.828], [-9.71, 9.71, 7.828], [-9.71, 12.946, 7.828], [-6.473, 6.473, 7.828], [-6.473, 9.71, 7.828], [-3.236, 3.236, 7.828], [-3.236, 6.473, 7.828], [0.0, 0.0, 7.828], [-0.0, 3.236, 7.828], [-11.328, 14.564, 7.828], [-14.564, 14.564, 7.828], [-8.091, 11.328, 7.828], [-11.328, 11.328, 7.828], [-4.855, 8.091, 7.828], [-8.091, 8.091, 7.828], [-1.618, 4.855, 7.828], [-4.855, 4.855, 7.828], [1.618, 1.618, 7.828], [-1.618, 1.618, 7.828], [-11.326, 14.566, 10.123], [-14.566, 14.569, 10.107], [-8.091, 11.331, 10.122], [-11.327, 11.33, 10.087], [-4.855, 8.094, 10.125], [-8.087, 8.09, 10.107], [-1.618, 4.857, 10.122], [-4.859, 4.862, 10.097], [1.62, 1.619, 10.123], [-1.613, 1.616, 10.095], [-12.941, 16.184, 10.218], [0.005, 0.001, 10.234], [-9.705, 12.949, 10.18], [-12.943, 12.95, 10.208], [-6.47, 9.712, 10.216], [-9.704, 9.71, 10.207], [-3.233, 6.476, 10.202], [-6.47, 6.476, 10.236], [0.005, 3.238, 10.2], [-3.233, 3.239, 10.202], [-9.701, 16.182, 12.468], [-12.936, 16.179, 12.438], [-6.472, 12.953, 12.466], [-9.705, 12.948, 12.388], [-3.232, 9.712, 12.544], [-6.478, 9.72, 12.434], [0.005, 6.475, 12.457], [-3.235, 6.478, 12.43], [3.24, 3.24, 12.534], [0.006, 3.236, 12.427], [-11.306, 14.549, 12.476], [-14.562, 14.571, 12.329], [-8.104, 11.348, 12.473], [-11.322, 11.332, 12.32], [-4.851, 8.093, 12.38], [-8.083, 8.091, 12.328], [-1.612, 4.857, 12.458], [-4.856, 4.864, 12.328], [-14.561, 17.803, 12.381], [-1.607, 1.615, 12.327], [-9.999, 19.712, 15.6], [-12.198, 21.915, 15.413], [-14.556, 24.268, 14.821], [-16.897, 26.611, 15.427], [-19.098, 28.81, 15.59], [-21.27, 30.982, 14.855], [-24.02, 33.732, 14.855], [-12.718, 19.196, 15.542], [-14.839, 21.321, 14.937], [-17.5, 23.977, 14.936], [-19.616, 26.092, 15.553], [-21.8, 28.276, 15.285], [-24.268, 30.736, 14.982], [-26.712, 33.186, 15.302], [-11.524, 18.008, 17.76], [-13.926, 20.411, 17.672], [-16.165, 22.647, 17.232], [-18.398, 24.884, 17.677], [-20.805, 27.289, 17.758], [-23.134, 29.614, 17.487], [-25.377, 31.858, 17.495], [-11.138, 20.862, 17.774], [-13.465, 23.184, 17.651], [-15.626, 25.346, 17.657], [-17.956, 27.679, 17.776], [-20.41, 30.129, 17.643], [-22.641, 32.353, 17.081], [-24.865, 34.584, 17.646], [-9.917, 19.646, 19.992], [-12.228, 21.958, 19.992], [-14.54, 24.27, 19.992], [-16.852, 26.581, 19.992], [-19.164, 28.893, 19.992], [-21.476, 31.205, 19.992], [-23.787, 33.517, 19.992], [-12.691, 19.184, 19.992], [-15.003, 21.496, 19.992], [-17.314, 23.807, 19.992], [-19.626, 26.119, 19.992], [-21.938, 28.431, 19.992], [-24.25, 30.743, 19.992], [-26.562, 33.054, 19.992], [-11.535, 18.028, 22.317], [-13.847, 20.34, 22.317], [-16.158, 22.651, 22.317], [-18.47, 24.963, 22.317], [-20.782, 27.275, 22.317], [-23.094, 29.587, 22.317], [-25.406, 31.899, 22.317], [-11.072, 20.802, 22.317], [-13.384, 23.114, 22.317], [-15.696, 25.426, 22.317], [-18.008, 27.737, 22.317], [-20.32, 30.049, 22.317], [-22.632, 32.361, 22.317], [-24.943, 34.673, 22.317]]}, "structure_relaxed_by_DFT": {"cell_angstrom": [[3.237, 3.237, 0.0], [-16.183, 16.183, 0.0], [0.0, 0.0, 27.817]], "elements": ["Zr", "Zr", "Zr", "Zr", "Zr", "Zr", "Zr", "Zr", "Zr", "Zr", "N", "N", "N", "N", "N", "N", "N", "N", "N", "N", "Zr", "Zr", "Zr", "Zr", "Zr", "Zr", "Zr", "Zr", "Zr", "Zr", "N", "N", "N", "N", "N", "N", "N", "N", "N", "N", "Zr", "Zr", "Zr", "Zr", "Zr", "Zr", "Zr", "Zr", "Zr", "Zr", "N", "N", "N", "N", "N", "N", "N", "N", "N", "N", "Zr", "Zr", "Zr", "Zr", "Zr", "Zr", "Zr", "Zr", "Zr", "Zr", "N", "N", "N", "N", "N", "N", "N", "N", "N", "N", "Mg", "Mg", "Mg", "Mg", "Mg", "Mg", "Mg", "Ag", "Ag", "Ag", "Ag", "Ag", "Ag", "Ag", "Mg", "Mg", "Mg", "Mg", "Mg", "Mg", "Mg", "Ag", "Ag", "Ag", "Ag", "Ag", "Ag", "Ag", "Mg", "Mg", "Mg", "Mg", "Mg", "Mg", "Mg", "Ag", "Ag", "Ag", "Ag", "Ag", "Ag", "Ag", "Mg", "Mg", "Mg", "Mg", "Mg", "Mg", "Mg", "Ag", "Ag", "Ag", "Ag", "Ag", "Ag", "Ag"], "positions_angstrom": [[-11.328, 14.564, 5.649], [-11.328, 17.801, 5.649], [-8.092, 11.328, 5.649], [-8.092, 14.564, 5.649], [-4.855, 8.091, 5.649], [-4.855, 11.328, 5.649], [-1.618, 4.854, 5.649], [-1.618, 8.091, 5.649], [1.618, 1.618, 5.649], [1.618, 4.854, 5.649], [-12.946, 16.182, 5.5], [-12.946, 19.419, 5.5], [-9.709, 12.946, 5.5], [-9.709, 16.182, 5.5], [-6.473, 9.709, 5.5], [-6.473, 12.946, 5.5], [-3.236, 6.472, 5.5], [-3.236, 9.709, 5.5], [0.0, 3.236, 5.5], [0.0, 6.472, 5.5], [-12.946, 12.946, 7.828], [-12.946, 16.183, 7.828], [-9.71, 9.71, 7.828], [-9.71, 12.946, 7.828], [-6.473, 6.473, 7.828], [-6.473, 9.71, 7.828], [-3.236, 3.236, 7.828], [-3.236, 6.473, 7.828], [0.0, 0.0, 7.828], [0.0, 3.236, 7.828], [-11.328, 14.564, 7.828], [-14.564, 14.564, 7.828], [-8.091, 11.328, 7.828], [-11.328, 11.328, 7.828], [-4.855, 8.091, 7.828], [-8.091, 8.091, 7.828], [-1.618, 4.855, 7.828], [-4.855, 4.855, 7.828], [1.618, 1.618, 7.828], [-1.618, 1.618, 7.828], [-11.329, 14.567, 10.156], [-14.566, 14.568, 10.118], [-8.088, 11.326, 10.155], [-11.328, 11.329, 10.096], [-4.857, 8.095, 10.133], [-8.087, 8.088, 10.117], [-1.618, 4.855, 10.144], [-4.86, 4.861, 10.105], [1.623, 1.615, 10.132], [-1.612, 1.613, 10.104], [-12.947, 16.184, 10.204], [0.003, -0.002, 10.209], [-9.709, 12.946, 10.165], [-12.948, 12.949, 10.186], [-6.471, 9.709, 10.202], [-9.706, 9.707, 10.185], [-3.238, 6.475, 10.174], [-6.474, 6.475, 10.21], [0.003, 3.235, 10.173], [-3.236, 3.237, 10.18], [-9.702, 16.177, 12.471], [-12.931, 16.171, 12.468], [-6.478, 12.954, 12.468], [-9.708, 12.946, 12.405], [-3.234, 9.708, 12.519], [-6.487, 9.725, 12.466], [0.002, 6.473, 12.448], [-3.225, 6.463, 12.434], [3.235, 3.24, 12.516], [-0.008, 3.246, 12.432], [-11.31, 14.549, 12.447], [-14.571, 14.574, 12.3], [-8.107, 11.346, 12.448], [-11.326, 11.328, 12.3], [-4.849, 8.087, 12.359], [-8.081, 8.083, 12.299], [-1.616, 4.855, 12.426], [-4.866, 4.867, 12.296], [-14.568, 17.807, 12.358], [-1.605, 1.607, 12.295], [-9.986, 19.702, 15.576], [-12.204, 21.921, 15.41], [-14.555, 24.27, 14.859], [-16.89, 26.608, 15.425], [-19.109, 28.827, 15.57], [-21.28, 30.995, 14.892], [-24.009, 33.723, 14.894], [-12.707, 19.187, 15.456], [-14.83, 21.309, 14.902], [-17.51, 23.99, 14.904], [-19.623, 26.104, 15.468], [-21.8, 28.28, 15.257], [-24.268, 30.749, 15.005], [-26.706, 33.184, 15.283], [-11.533, 18.018, 17.73], [-13.918, 20.403, 17.639], [-16.165, 22.649, 17.207], [-18.41, 24.896, 17.645], [-20.798, 27.284, 17.728], [-23.126, 29.611, 17.487], [-25.381, 31.866, 17.504], [-11.132, 20.854, 17.752], [-13.472, 23.193, 17.656], [-15.618, 25.34, 17.661], [-17.963, 27.685, 17.754], [-20.404, 30.126, 17.648], [-22.637, 32.358, 17.164], [-24.869, 34.591, 17.648], [-9.92, 19.645, 19.968], [-12.232, 21.957, 19.968], [-14.544, 24.269, 19.968], [-16.856, 26.581, 19.968], [-19.167, 28.892, 19.968], [-21.479, 31.204, 19.968], [-23.791, 33.516, 19.968], [-12.694, 19.183, 19.968], [-15.006, 21.495, 19.968], [-17.318, 23.806, 19.968], [-19.63, 26.118, 19.968], [-21.942, 28.43, 19.968], [-24.253, 30.742, 19.968], [-26.565, 33.054, 19.968], [-11.538, 18.027, 22.293], [-13.85, 20.339, 22.293], [-16.162, 22.651, 22.293], [-18.474, 24.962, 22.293], [-20.786, 27.274, 22.293], [-23.097, 29.586, 22.293], [-25.409, 31.898, 22.293], [-11.076, 20.801, 22.293], [-13.388, 23.113, 22.293], [-15.7, 25.425, 22.293], [-18.011, 27.736, 22.293], [-20.323, 30.048, 22.293], [-22.635, 32.36, 22.293], [-24.947, 34.672, 22.293]]}, "run_times": ["search of a film's placings with PET-MAD (136 atoms): 108 s on 16 vCPUs (AMD EPYC).", "r²SCAN+rVV10 relaxation of a slab, 5 runs (56 to 136 atoms): 36 to 361 s each on 16 vCPUs (AMD EPYC, Intel Xeon)."]}